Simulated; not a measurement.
{"formula": "Sc2Ir5SiB2", "space_group": "P4/mbm", "property": "relaxed structure and formation energy", "method": {"name": "r²SCAN", "program": "our DFT code", "known_error": "On alloys and other crystals with few anions or none in our tests, it missed measured formation enthalpies by 0.05 eV per atom and volumes by 1.5% on average. Its competing phases and elements may have used one too. Put on one zero, their energies agreed within 0.13 meV per atom in nine of ten, but about one magnetic run in fifty ended in another state."}, "notes": ["A learned potential took the relaxation's first steps, and DFT finished it. No distortion of lower symmetry was looked for, except any that an order of spins or orbitals brings, so the crystal may be unstable against one.", "The values with spin–orbit coupling rest on a further run, with no atom moved. All the others leave it out. In our tests on six compounds, our DFT code and VASP differed by 0.01 eV per atom on average in the coupling's effect on the formation energy.", "The hull is built from a list of measured and predicted phases of these elements, in the same method. Most of those were relaxed by a learned potential and then loosely by DFT, which in a few left the potential's cell as it was.", "In our tests the cohesive energies of 22 transition metals missed by 0.4 eV per atom on average, and a compound carries its elements' errors in proportion.", "The states at the Fermi level are averaged over about 0.1 eV.", "A label such as Ir1 counts that element's sites, in the structure's order.", "Our list of phases has no other structure of this formula, so none was compared."], "structure": {"cell": {"a": 9.187, "c": 3.108}, "sites": [["Sc", "4g", 0.1753, 0.6753, 0], ["Ir", "2c", 0, 0.5, 0.5], ["Ir", "8j", 0.0704, 0.2123, 0.5], ["Si", "2a", 0, 0, 0], ["B", "4g", 0.3761, 0.8761, 0]], "relaxed_in": "r²SCAN", "before_relaxation": {"source": "a measured one from the Crystallography Open Database", "space_group": "P4/mbm", "cell": {"a": 9.227, "c": 3.069}, "sites": [["Sc", "4g", 0.1748, 0.6748, 0], ["Ir", "2c", 0, 0.5, 0.5], ["Ir", "8j", 0.0698, 0.2121, 0.5], ["Si", "2a", 0, 0, 0], ["B", "4g", 0.377, 0.877, 0]]}}, "values": {"formation_energy_eV_per_atom": -0.927, "energy_above_hull_meV_per_atom": 0, "cohesive_energy_eV_per_atom": 7.0, "band_gap_eV": 0.0, "states_at_fermi_level_per_eV_per_atom": 0.24, "unenhanced_sommerfeld_coefficient_mJ_per_K2_per_mol_of_atoms": 0.56, "density_g_per_cm3": 13.94, "volume_Å3_per_atom": 13.11, "magnetic_order": "none", "formation_energy_with_spin_orbit_eV_per_atom": -0.902, "band_gap_with_spin_orbit_eV": 0.0, "states_at_fermi_level_with_spin_orbit_per_eV_per_atom": 0.25, "dimensions_of_bonding": 3, "is_polar": false, "nearest_neighbours_Å": {"Ir–B": 2.22, "Ir–Si": 2.58, "Sc–B": 2.61}, "neighbours": {"Sc": "3 B (1 at 2.61 and 2 at 2.79 Å), 10 Ir (2 at 2.76, 4 at 2.83 and 4 at 2.93 Å) and 2 Sc at 3.11 Å", "Ir1": "4 B at 2.24 Å, 6 Ir (4 at 2.72 and 2 at 3.11 Å) and 4 Sc at 2.76 Å", "Ir2": "2 B at 2.22 Å (89° apart), 2 Si at 2.58 Å, 6 Ir at 2.72 to 3.11 Å and 4 Sc (2 at 2.83 and 2 at 2.93 Å)", "Si": "8 Ir at 2.58 Å [cube]", "B": "6 Ir (4 at 2.22 and 2 at 2.24 Å) and 3 Sc (1 at 2.61 and 2 at 2.79 Å)"}, "shortest_distances_of_other_pairs_Å": {"Si–Si": 3.11, "Sc–Si": 3.39}, "lowest_mixture_of_other_formulas": [{"formula": "Sc2Ir5B3", "space_group": "P4/mbm", "share_of_atoms": 0.667, "formation_energy_eV_per_atom": -0.839, "structure_is_from": "our own calculations"}, {"formula": "Sc3Ir7Si4", "space_group": "C2/m", "share_of_atoms": 0.242, "formation_energy_eV_per_atom": -1.044, "structure_is_by_analogy": true}, {"formula": "Sc5Ir19Si12", "space_group": "P-62m", "share_of_atoms": 0.069, "formation_energy_eV_per_atom": -0.964, "structure_is_by_analogy": true}, {"formula": "Sc4Ir7Si6", "space_group": "Im-3m", "share_of_atoms": 0.022, "formation_energy_eV_per_atom": -1.129, "structure_is_from": "the Materials Project"}], "energy_above_that_mixture_meV_per_atom": -24}, "measured": ["Measured at an unlisted temperature: a = 9.227 Å and c = 3.069 Å (Nagelschmitz and Jung, Chemistry of Materials 10, 3189, 1998; COD 4001734). The relaxed volume is 0.4% larger. In the measured cell, the relaxed fractional coordinates put every atom within 0.02 Å of its measured place.", "Measured: volume 13.06 Å³/atom (diffraction)."], "notes_on_the_results": {"notes": ["The formation energy is relative to hcp Sc (ferromagnetic in r²SCAN, unlike the real metal; the moments lower it by about 40 meV per atom), fcc Ir, diamond Si and α-rhombohedral B.", "The relaxed crystal is itself among the listed phases, one from the Materials Project, and the Materials Project or the COD lists a sample in its space group.", "No lower state came from starting with parallel spins.", "Its electrons could fill whole bands, but these overlap the next by at least 1.55 eV."]}, "run_times": {"relaxation_and_ground_state": ["The learned potential PET-MAD, first guess at the structure, which DFT may not use (20 atoms): 11 s on 4 vCPUs (Intel Xeon).", "Our DFT code, r²SCAN single point, 5 runs (20 atoms): from 19 s (126 k-points, spin-polarised, light settings) to 73 s (320 k-points) on 4 vCPUs (Intel Xeon), summing to 2.8 min.", "Our DFT code, r²SCAN relaxation (20 atoms, 144 k-points, 6 steps): 75 s on 4 vCPUs (Intel Xeon Platinum 8259CL).", "Our DFT code, r²SCAN single point with band energies (20 atoms, 162 k-points, bands at 114 k-points): 37 s on 4 vCPUs (Intel Xeon 6975P-C).", "Our DFT code, r²SCAN single point with density of states (20 atoms, 108 k-points, 864-point k-mesh for the density of states): 47 s on 4 vCPUs (Intel Xeon Platinum 8488C).", "Our DFT code, r²SCAN+SOC single point with density of states (20 atoms, 108 k-points, 864-point k-mesh for the density of states): 4 s on one H100 GPU.", "Together these used 23 vCPU-minutes and 4 s of an H100."]}}